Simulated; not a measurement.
{"formula": "Mg2MnTaN4", "space_group": "P2/m", "property": "lattice thermal conductivity", "of": {"temperature_K": 300}, "method": {"name": "harmonic phonons by finite displacements in r²SCAN", "program": "Our DFT code for the forces and phonopy 4.13 for the interpolation, with our own scripts for the force constants and sums", "known_error": "In our tests of r²SCAN, 11 of 136 crystals with a measured structure had an imaginary mode, and in 7 crystals whose lowest mode was at 20i to 73i cm⁻¹, VASP's lay within 9 cm⁻¹ of it."}, "notes": ["The electrons are smeared by 0.15 eV, which weakens any anomaly that comes from the Fermi surface.", "The k-points can move a metal's low modes far: in our tests a denser mesh raised one by half in one metal, and made a large imaginary one real in another.", "Wavevectors q are in the reciprocal axes of the conventional cell.", "The values leave out spin–orbit coupling.", "The remaining notes are on the crystal's structure and ground state.", "r²SCAN can give a metal moments that are too large, or that the real one lacks, and can choose the wrong order."], "caution": "Some of these results are doubtful; see the notes after them.", "structure": {"cell": {"a": 5.205, "b": 3.095, "c": 5.287, "beta": 107.7}, "sites": [["Mg", "1a", 0, 0, 0], ["Mg", "1e", 0.5, 0.5, 0], ["Mn", "1f", 0, 0.5, 0.5], ["Ta", "1g", 0.5, 0, 0.5], ["N", "2m", 0.2537, 0, 0.7401], ["N", "2n", 0.2539, 0.5, 0.273]], "relaxed_in": "r²SCAN", "starting_structure": "a calculated one from the Alexandria database"}, "values": {"conductivity_W_per_m_K": null}, "ground_state": {"method": "r²SCAN", "program": "our DFT code", "energy_above_hull_meV_per_atom": 64, "magnetic_order": "ferromagnetic"}, "notes_on_the_results": {"notes": ["No conductivity was calculated, since the Boltzmann equation needs every phonon to be real.", "The imaginary modes weren't calculated again with more k-points, although too few can make one where the bands are steep.", "There are imaginary modes at 4 of the 12 wavevectors that were calculated. The lowest calculated mode is 75i cm⁻¹ at q = (0, 1/2, 0). It has 72% of its kinetic energy on Ta and 25% on N. N moves furthest. So in r²SCAN the crystal would distort at 0 K, but that functional can invent such a mode in a magnetic metal. In our test it gave a stable ferromagnet (hcp Co) a mode of about 250i cm⁻¹ in two codes, where PBEsol has a real one at 266 cm⁻¹.", "The remaining notes are on the crystal's structure and ground state.", "Without a U, r²SCAN may turn an insulating nitride with moments into a metal: in our tests HSE06 opened a gap of over 0.3 eV in 12 of 40 such metals."]}, "run_times": {"this_property": ["Our DFT code, r²SCAN single point, 103 runs (spin-polarised): from 26 s (8 atoms, 1,024 k-points) to 5.1 min (32 atoms, 256 k-points) on 16 vCPUs (Intel Xeon), summing to 3.1 h.", "phonopy, phonon spectrum and thermal properties from given force constants (8 atoms): 3 s on 4 vCPUs (AMD EPYC).", "phonopy, phonon density of states from given force constants (8 atoms): 3 s on 4 vCPUs (AMD EPYC).", "Together these used 49 vCPU-hours."]}}